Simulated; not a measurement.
{"formula": "SrAg", "space_group": "Pnma", "property": "Bader charges", "method": {"name": "r²SCAN, with Bader's analysis of the density", "program": "our DFT code", "known_error": "In our tests on over 100 crystals, our DFT code's and VASP's mean charges of an element differed by 0.01 e in the median, and by about 0.3 e at most, in perchlorates, where our DFT code's match a calculation with all the electrons."}, "notes": ["A Bader charge is not an oxidation state: in a salt it's usually smaller, and in an alloy it also counts how the atoms share the space.", "Our own script averages the atoms' charges, and gives any maximum of the density on a bond between two like atoms of a non-metal or metalloid to those atoms.", "Electrons between the atoms, as in an electride, count as an atom's unless the density has a maximum there."], "structure": {"cell": {"a": 41.674, "b": 4.764, "c": 6.367}, "sites": [["Sr", "4c", 0.0359, 0.25, 0.1307], ["Sr", "4c", 0.136, 0.25, 0.3683], ["Sr", "4c", 0.236, 0.25, 0.6154], ["Sr", "4c", 0.3361, 0.25, 0.3779], ["Sr", "4c", 0.4362, 0.25, 0.1308], ["Ag", "4c", 0.0068, 0.25, 0.6192], ["Ag", "4c", 0.1068, 0.25, 0.8803], ["Ag", "4c", 0.2069, 0.25, 0.1262], ["Ag", "4c", 0.3067, 0.25, 0.8657], ["Ag", "4c", 0.407, 0.25, 0.6198]], "relaxed_in": "r²SCAN", "starting_structure": "a measured one from the Crystallography Open Database"}, "values": {"mean_charges_e": {"Sr": 1.29, "Ag": -1.29}, "mean_basin_volumes_Å3": {"Sr": 23.5, "Ag": 39.7}}, "ground_state": {"method": "r²SCAN", "program": "our DFT code", "energy_above_hull_meV_per_atom": 0, "magnetic_order": "none"}, "run_times": {"this_property": ["Our DFT code, r²SCAN single point with Bader charges (40 atoms, 72 k-points): 70 s on 16 vCPUs (AMD EPYC)."]}}